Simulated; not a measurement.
{"material": "amorphous SiO₂/largely crystalline HfO₂ with an oxide layer of 75% V and 25% Zr", "family": "dipole layers between amorphous silica and largely crystalline hafnia", "design": {"dopant": "Zr", "codopant": "V", "share": 75}, "added_cations_1e14_per_cm2": {"V": 5.44, "Zr": 1.81}, "method": "Learned potentials made this structure. NEP89 quenched the two films, and PET-MAD relaxed them, and then, with every mass set to 25 u, melted the middle of the stack at 5000 K, held it at 3200 K for 4.5 ps, cooled it to 1400 K in 9 ps and then to 100 K, and relaxed it. r²SCAN at 500 eV (PAW, Γ point, dipole correction) then relaxed it for up to 12 steps, towards 0.12 eV/Å. Atoms tagged 0 stayed where the potentials put them, and those tagged 2 moved as one body. The undoped stacks' and crystalline oxides' values were calculated beforehand in the DFT code, with the same PAW files. A threshold shift is the vacuum step of a blank, which is the same stack with a layer of HfO₂, less this stack's.", "check_against_measurements": "This method missed its check: for six elements, differences between mean shifts were 0.32 V off, where 0.25 was allowed and predicting no change gives 0.44. That supports a large change's direction, and not its size. The other quantities are unchecked. No measured shift was compared for V. No measured shift was compared for Zr.", "limits": "There is no silicon channel, gate metal or fixed charge, and the layer was put at the interface by hand. The potentials have no explicit long-range electrostatics. PET-MAD's energies favour large dipoles more than r²SCAN's do, so it probably exaggerates differences between layers. The slab's free faces can set its gap. The melt's height is fixed by an assumed volume for each oxide, which the added thickness mostly repeats.", "note": "This is one small glass. Its step scatters from glass to glass by 0.6 to 1.2 V, depending on the layer, so only the mean of many is a prediction. A state's shares are as the DFT code divides it among the atoms, and another division would give other shares.", "zero_of_the_shifts": "The blank only adds HfO₂ to HfO₂, which should shift nothing, yet its vacuum step lies 0.26 ± 0.05 V from that of the stack with no layer, for an unknown cause. So the zero of these shifts is unsure by about that much, and those from the blank were mostly more negative than the measured ones. This layer's mean shift is negative from the blank and positive from the stack with no layer, so the calculation doesn't show which way it moves a threshold.", "threshold_shift_of_all_cells_V": {"mean": -0.141, "standard_error": 0.065, "cells": 125, "mean_from_the_stack_with_no_layer": 0.126}, "r2SCAN": {"vacuum_step_hafnia_less_silica_eV": -1.643, "slab_gap_eV": 2.006, "highest_filled_state_shares": {"O": 0.94, "Si": 0.0, "Hf": 0.02, "V": 0.01, "Zr": 0.02}, "lowest_empty_state_shares": {"O": 0.25, "Si": 0.0, "Hf": 0.01, "V": 0.73, "Zr": 0.0}, "threshold_shift_V": 0.291, "largest_force_left_eV_per_angstrom": 0.065, "dopants": {"V": {"effective_coordination_number": 3.76, "oxygen_bond_angstrom": 1.726, "share_of_its_oxygens_on_Si": 0.1, "share_of_its_oxygens_on_Hf": 0.48}, "Zr": {"effective_coordination_number": 4.28, "oxygen_bond_angstrom": 2.009, "share_of_its_oxygens_on_Si": 0.22, "share_of_its_oxygens_on_Hf": 0.33}}, "Si_O_Si_bridges": 46, "oxygens_on_one_Si": 4, "O_O_bonds": 0}, "structure_from_the_learned_potentials": {"cell_angstrom": [10.5, 10.5, 30.0], "elements": "O O O O Si O O Si O Si O Si O O O O O Si Si O O Si Si Si O Si O O O Si O O O Si Si O O O Si O Si O O Si O Si O O Si O O O O O Si O O O O O O Si O Si Si O O O Si O O Si O O Hf O O O O O Hf O Hf Hf O O O Hf Hf O Hf Hf O O Hf Hf O O O O O O O O O Hf O O Hf Hf O O O O O O O Hf O O O Hf Hf Hf O Hf Hf O O O Hf O O O Hf O O O Hf O Hf O Hf O O V O O O O V O V O Zr O O Zr O O V O O O V O O O V O O", "tags": "111010101100111010101010011111110101000001110000000000011001110011110001112212122212112122222111111122121221212212112121112111222212211221112122111111111111111111111111111", "positions_angstrom": [[10.192, 5.382, 11.63], [7.688, 8.22, 9.984], [3.898, 4.403, 16.874], [5.884, 2.443, 5.769], [2.49, 1.753, 12.663], [0.564, 1.267, 5.684], [7.171, 1.277, 12.493], [8.22, 1.629, 8.569], [8.62, 5.85, 9.622], [3.123, 4.3, 11.034], [4.979, 0.571, 7.535], [3.121, 4.092, 7.952], [7.998, 9.957, 14.335], [0.584, 9.712, 10.058], [0.826, 7.144, 13.043], [8.508, 2.124, 5.53], [9.616, 1.057, 11.901], [9.2, 8.319, 6.146], [1.445, 8.464, 9.352], [8.0, 7.351, 5.54], [5.588, 0.952, 10.133], [5.835, 0.018, 8.788], [6.753, 7.743, 11.261], [1.862, 1.843, 9.046], [3.276, 1.653, 5.9], [4.435, 7.881, 9.323], [8.223, 1.999, 10.076], [3.108, 4.766, 9.442], [7.546, 6.419, 11.883], [0.988, 6.372, 11.632], [8.271, 3.759, 11.767], [0.888, 7.189, 10.207], [7.012, 6.582, 7.817], [8.621, 5.32, 11.2], [3.934, 6.487, 6.439], [3.028, 8.548, 9.776], [9.583, 1.3, 7.766], [5.411, 6.386, 5.745], [4.66, 1.943, 6.719], [0.157, 7.94, 5.497], [6.974, 6.236, 6.216], [1.598, 0.523, 12.103], [3.206, 1.704, 9.88], [8.333, 2.086, 11.66], [1.915, 0.639, 7.955], [9.534, 1.0, 6.162], [1.792, 3.168, 8.084], [2.84, 7.321, 5.58], [8.152, 7.243, 8.778], [7.395, 0.229, 8.381], [2.162, 9.77, 5.694], [4.149, 7.168, 7.881], [7.429, 4.682, 5.898], [3.195, 5.057, 6.664], [1.643, 8.293, 6.077], [4.04, 1.354, 12.328], [5.286, 7.251, 10.603], [9.048, 9.944, 5.895], [7.467, 2.858, 7.811], [6.586, 9.053, 12.262], [4.614, 3.534, 11.061], [6.844, 10.352, 13.304], [4.41, 3.12, 7.808], [1.981, 0.748, 6.309], [4.49, 1.893, 10.855], [0.589, 1.794, 9.996], [5.476, 9.014, 8.899], [2.218, 3.174, 11.879], [7.337, 3.072, 6.203], [9.196, 7.953, 7.749], [1.437, 8.235, 7.674], [0.4, 0.546, 11.022], [4.451, 5.955, 14.754], [0.708, 8.575, 20.785], [2.302, 0.511, 24.075], [0.55, 6.91, 24.499], [5.893, 3.25, 18.86], [2.306, 9.758, 22.491], [7.658, 0.662, 20.18], [5.803, 9.766, 22.487], [9.302, 0.513, 24.073], [5.803, 7.238, 22.688], [9.309, 9.924, 20.253], [5.802, 0.515, 24.072], [7.636, 5.906, 20.451], [9.984, 8.543, 15.352], [5.802, 1.988, 22.682], [7.487, 1.893, 18.469], [7.554, 8.352, 22.971], [7.553, 4.47, 24.444], [5.802, 5.765, 24.076], [0.554, 3.098, 22.973], [4.054, 4.469, 24.448], [9.259, 3.05, 19.008], [7.488, 7.429, 18.919], [0.527, 1.96, 19.074], [5.769, 8.596, 18.987], [3.947, 5.853, 20.504], [8.064, 3.483, 16.784], [0.597, 3.299, 20.802], [0.553, 4.468, 24.444], [9.303, 7.234, 22.678], [7.098, 0.779, 16.721], [7.556, 6.912, 24.498], [7.582, 8.657, 20.751], [7.554, 3.102, 22.97], [2.303, 7.231, 22.685], [9.459, 8.292, 18.989], [4.052, 8.35, 22.975], [9.17, 4.575, 20.349], [7.553, 9.72, 24.446], [0.551, 9.717, 24.442], [7.512, 3.424, 20.897], [2.303, 1.981, 22.683], [4.099, 0.662, 20.727], [4.067, 8.624, 20.866], [4.051, 6.911, 24.503], [5.89, 4.681, 20.319], [9.304, 1.984, 22.683], [6.644, 5.735, 16.197], [4.047, 3.347, 20.796], [2.241, 4.686, 20.405], [4.052, 3.101, 22.973], [4.206, 7.354, 19.188], [5.797, 6.084, 18.751], [2.368, 9.996, 20.408], [2.302, 5.761, 24.076], [5.802, 4.516, 22.489], [4.052, 1.661, 24.499], [4.054, 9.719, 24.448], [4.1, 2.007, 19.205], [7.552, 1.662, 24.496], [9.3, 9.761, 22.488], [2.574, 8.183, 14.914], [5.867, 10.042, 20.38], [9.304, 4.511, 22.487], [0.553, 1.659, 24.502], [2.479, 8.546, 18.915], [0.74, 7.413, 19.048], [1.255, 7.732, 16.968], [9.302, 5.764, 24.07], [1.212, 2.673, 16.903], [0.554, 8.347, 22.97], [2.305, 4.51, 22.492], [0.486, 0.587, 20.55], [1.261, 1.353, 15.699], [2.13, 1.885, 14.25], [9.419, 5.624, 15.458], [1.529, 5.215, 15.967], [8.783, 5.731, 18.179], [2.226, 4.418, 17.224], [10.2, 0.978, 15.456], [8.265, 5.11, 16.617], [7.702, 8.412, 17.138], [0.479, 6.992, 14.998], [5.591, 0.207, 14.349], [4.451, 1.731, 16.453], [8.686, 9.798, 16.185], [4.381, 9.602, 16.585], [9.501, 0.551, 18.343], [2.698, 8.698, 16.424], [2.147, 5.754, 18.471], [2.467, 5.638, 11.69], [2.372, 0.875, 18.886], [4.879, 5.862, 16.255], [3.998, 7.203, 17.035], [1.912, 10.38, 16.329], [0.429, 5.826, 20.285], [5.369, 0.44, 16.104], [5.627, 0.777, 18.747], [2.31, 3.346, 18.886]]}, "structure_after_r2SCAN": {"cell_angstrom": [10.5, 10.5, 30.0], "elements": "O O O O Si O O Si O Si O Si O O O O O Si Si O O Si Si Si O Si O O O Si O O O Si Si O O O Si O Si O O Si O Si O O Si O O O O O Si O O O O O O Si O Si Si O O O Si O O Si O O Hf O O O O O Hf O Hf Hf O O O Hf Hf O Hf Hf O O Hf Hf O O O O O O O O O Hf O O Hf Hf O O O O O O O Hf O O O Hf Hf Hf O Hf Hf O O O Hf O O O Hf O O O Hf O Hf O Hf O O V O O O O V O V O Zr O O Zr O O V O O O V O O O V O O", "tags": "111010101100111010101010011111110101000001110000000000011001110011110001112212122212112122222111111122121221212212112121112111222212211221112122111111111111111111111111111", "positions_angstrom": [[10.232, 5.528, 11.693], [7.676, 8.222, 9.971], [4.455, 4.556, 16.252], [5.884, 2.443, 5.769], [2.621, 1.775, 12.548], [0.564, 1.267, 5.684], [7.232, 1.317, 12.406], [8.22, 1.629, 8.569], [8.661, 5.874, 9.634], [3.184, 4.328, 10.978], [4.979, 0.571, 7.535], [3.121, 4.092, 7.952], [8.332, 9.861, 13.909], [0.613, 9.688, 10.102], [1.124, 7.418, 12.776], [8.508, 2.124, 5.53], [9.679, 1.09, 11.913], [9.2, 8.319, 6.146], [1.464, 8.47, 9.323], [8.0, 7.351, 5.54], [5.659, 1.009, 10.083], [5.835, 0.018, 8.788], [6.739, 7.736, 11.237], [1.862, 1.843, 9.046], [3.276, 1.653, 5.9], [4.43, 7.87, 9.323], [8.307, 2.051, 10.056], [3.127, 4.802, 9.409], [7.558, 6.439, 11.88], [1.077, 6.433, 11.51], [8.386, 3.802, 11.769], [0.914, 7.125, 10.047], [7.012, 6.582, 7.817], [8.677, 5.378, 11.217], [3.934, 6.487, 6.439], [3.033, 8.547, 9.787], [9.583, 1.3, 7.766], [5.411, 6.386, 5.745], [4.66, 1.943, 6.719], [0.157, 7.94, 5.497], [6.974, 6.236, 6.216], [1.662, 0.553, 12.118], [3.239, 1.713, 9.84], [8.422, 2.136, 11.633], [1.915, 0.639, 7.955], [9.534, 1.0, 6.162], [1.792, 3.168, 8.084], [2.84, 7.321, 5.58], [8.152, 7.243, 8.778], [7.395, 0.229, 8.381], [2.162, 9.77, 5.694], [4.149, 7.168, 7.881], [7.429, 4.682, 5.898], [3.195, 5.057, 6.664], [1.643, 8.293, 6.077], [4.155, 1.361, 12.228], [5.286, 7.213, 10.583], [9.048, 9.944, 5.895], [7.467, 2.858, 7.811], [6.545, 9.076, 12.19], [4.675, 3.578, 10.988], [7.005, 10.356, 13.163], [4.41, 3.12, 7.808], [1.981, 0.748, 6.309], [4.554, 1.944, 10.764], [0.617, 1.779, 10.016], [5.457, 9.026, 8.938], [2.286, 3.187, 11.788], [7.337, 3.072, 6.203], [9.196, 7.953, 7.749], [1.437, 8.235, 7.674], [0.448, 0.536, 11.046], [5.014, 6.224, 14.149], [1.414, 8.664, 20.353], [3.028, 0.608, 23.634], [1.276, 7.006, 24.058], [6.615, 3.29, 18.464], [3.032, 9.854, 22.049], [8.294, 0.755, 19.752], [6.529, 9.862, 22.046], [10.027, 0.609, 23.632], [6.529, 7.335, 22.247], [9.998, 10.035, 19.835], [6.528, 0.612, 23.63], [8.351, 6.002, 20.033], [10.604, 8.747, 15.039], [6.528, 2.085, 22.24], [8.276, 2.024, 18.073], [8.28, 8.448, 22.53], [8.279, 4.566, 24.003], [6.528, 5.861, 23.634], [1.28, 3.194, 22.532], [4.78, 4.565, 24.006], [9.972, 3.218, 18.572], [8.169, 7.521, 18.501], [1.223, 2.074, 18.739], [6.452, 8.66, 18.568], [4.648, 5.97, 20.092], [8.718, 3.582, 16.344], [1.336, 3.401, 20.377], [1.278, 4.564, 24.003], [10.029, 7.33, 22.237], [7.78, 0.953, 16.352], [8.282, 7.008, 24.056], [8.285, 8.757, 20.327], [8.279, 3.198, 22.529], [3.028, 7.327, 22.243], [10.135, 8.411, 18.55], [4.777, 8.446, 22.533], [9.872, 4.697, 19.939], [8.279, 9.816, 24.004], [1.277, 9.814, 24.0], [8.235, 3.511, 20.456], [3.029, 2.077, 22.242], [4.836, 0.76, 20.262], [4.762, 8.713, 20.415], [4.776, 7.007, 24.062], [6.594, 4.761, 19.889], [10.03, 2.08, 22.242], [7.164, 5.762, 15.715], [4.758, 3.458, 20.348], [2.987, 4.787, 19.973], [4.778, 3.198, 22.531], [4.894, 7.427, 18.724], [6.493, 6.158, 18.349], [3.075, 10.092, 19.977], [3.028, 5.858, 23.635], [6.528, 4.613, 22.048], [4.778, 1.757, 24.058], [4.78, 9.816, 24.007], [4.799, 2.107, 18.728], [8.277, 1.759, 24.055], [10.026, 9.858, 22.046], [3.199, 8.449, 14.59], [6.548, 10.108, 19.943], [10.029, 4.607, 22.045], [1.278, 1.755, 24.061], [3.15, 8.642, 18.462], [1.402, 7.517, 18.638], [1.845, 7.762, 16.585], [10.028, 5.86, 23.629], [1.693, 2.764, 16.649], [1.279, 8.444, 22.529], [3.031, 4.606, 22.05], [1.192, 0.664, 20.189], [1.604, 1.417, 15.514], [2.479, 2.012, 14.144], [9.902, 5.77, 14.956], [1.961, 5.28, 15.661], [9.376, 5.854, 17.674], [2.852, 4.527, 16.816], [10.541, 1.097, 15.18], [8.807, 5.212, 16.151], [8.27, 8.458, 16.709], [0.96, 7.108, 14.71], [5.986, 0.252, 14.413], [4.955, 1.918, 16.417], [9.135, 9.878, 15.687], [4.806, 9.774, 16.527], [10.189, 0.722, 18.052], [3.238, 8.854, 16.13], [2.895, 5.867, 18.046], [2.521, 5.646, 11.646], [3.039, 0.998, 18.512], [5.425, 6.02, 15.649], [4.64, 7.298, 16.569], [2.297, 10.45, 16.092], [1.123, 5.904, 19.818], [5.887, 0.584, 16.174], [6.272, 0.763, 18.2], [3.072, 3.469, 18.435]]}, "run_times": ["melt and quench of 2 cells with the learned potential PET-MAD, 64 runs (171 atoms): 2,370 to 6,006 s each on 4 vCPUs (AMD EPYC, Intel Xeon).", "r²SCAN relaxation, 128 runs (171 atoms): 114 to 1,258 s each on 16 vCPUs (AMD EPYC, Intel Xeon).", "HSE06 single point, 3 runs (171 atoms): 1,173 to 1,382 s each on 16 vCPUs (Intel Xeon)."]}